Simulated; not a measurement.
{"formula": "CuInTe2", "space_group": "I-42d", "property": "sound speeds, the Debye temperature, and rough estimates of the thermal conductivity", "method": {"name": "Christoffel's equation for sound, starting from the crystal as relaxed in BLYP", "program": "dft", "run_in": "BLYP", "by_quantity": ["Debye temperature, longitudinal speed of sound, transverse speed of sound: BLYP, from the elastic constants"], "in_general": "The elastic constants, from strained cells in the ground state's own method, give the speeds and the Debye temperature. Cahill's model gives the conductivity of a glass, and Slack's formula a rough one for the crystal, with no scattering calculated and the anharmonicity guessed from Poisson's ratio. In our test on 51 measured crystals, with r²SCAN's elastic constants, Slack's was typically off by a factor of 2.6, either way. The ground state's own program gives the stresses. Our own scripts fit the elastic constants to them, and apply the published formulas."}, "structure": {"cell": {"a": 6.444, "c": 12.945}, "sites": [["Cu", "4a", 0, 0, 0], ["In", "4b", 0, 0, 0.5], ["Te", "8d", 0.2169, 0.25, 0.125]], "relaxed_in": "BLYP", "starting_structure": "a measured one from the Crystallography Open Database"}, "values": {"longitudinal_sound_speed_of_a_polycrystal_in_km/s": 3.3, "shear_sound_speed_of_a_polycrystal_in_km/s": 1.84, "Debye_mean_of_the_sound_speeds_in_km/s": 2.03, "highest_sound_speed_in_any_direction_in_km/s": 3.53, "lowest_sound_speed_in_any_direction_in_km/s": 1.46, "acoustic_impedance_of_a_polycrystal_in_MRayl": 17.7, "Debye_temperature_from_the_elastic_constants_in_K": 187, "least_lattice_thermal_conductivity_at_300_K_by_Cahill's_model_in_W/(m_K)": 0.36, "lattice_thermal_conductivity_at_300_K_by_Slack's_formula_in_W/(m_K)": null}, "notes_on_the_results": {"notes": ["Sound, from the elastic constants by the DFT code's BLYP: in a polycrystal 3.30 km/s lengthwise and 1.84 in shear, from a bulk modulus of 34.1 GPa, a shear modulus of 18.1 GPa and a density of 5.36 g/cm³. Its acoustic impedance is 17.7 MRayl.", "The three waves' speeds in km/s are 3.04, 2.15 and 2.13 along a; 3.04, 2.13 and 2.13 along c. Over all directions they range from 1.46 to 3.53.", "Debye temperature: 187 K, from a mean speed of 2.03 km/s, which is over the single crystal's directions and weights the slowest waves most.", "Cahill's model gives 0.36 W/(m K) at 300 K for the conductivity that its lattice would have as a glass, which is roughly the least that it could have.", "In BLYP it is a metal, whose electrons carry and scatter heat, so Slack's estimate is left out."]}, "run_times": {"this_calculation": ["BLYP relaxation in a fixed cell for the elastic constants, 4 runs (8 atoms, 11×11×11 k-mesh): from 2.7 min (5 steps) to 5.0 min (6 steps) on 16 vCPUs, summing to 16 min."]}}